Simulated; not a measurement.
{"formula": "K3InSe3", "space_group": "C2/m", "property": "electric field gradients and quadrupole couplings", "method": {"name": "r²SCAN+rVV10", "program": "dft", "known_error": "In our tests on 74 crystals, 83 quadrupole couplings of various elements lay typically 10% from the measured ones, and within 25% four times in five, though small ones can be far off."}, "notes": ["The gradients are for atoms at rest. Vzz is the tensor's principal value of largest size. A coupling is the size of eQVzz/h, for the isotope's tabulated quadrupole moment Q (Stone, IAEA, INDC(NDS)-0833, 2021). A site's number counts its element's sites in the structure's order.", "Spin–orbit coupling is left out, which can move the gradients at and beside In. In our tests it moved some heavy elements' by next to nothing, and Bi's in Bi₂Se₃ by over half.", "The remaining notes are on the crystal's structure and ground state.", "The gap in r²SCAN+rVV10 is typically 20 to 30% too narrow, by our tests."], "caution": "Some of these results are doubtful; see the notes after them.", "values": {"sites": {"K1": {"Vzz_1e21_V_per_m2": -0.22, "asymmetry": 0.93, "isotope": "39K", "quadrupole_coupling_size_MHz": 0.323, "highest_NQR_line_MHz": 0.183}, "K2": {"Vzz_1e21_V_per_m2": 1.45, "asymmetry": 0.67, "isotope": "39K", "quadrupole_coupling_size_MHz": 2.12, "highest_NQR_line_MHz": 1.14}, "K3": {"Vzz_1e21_V_per_m2": 1.57, "asymmetry": 0.51, "isotope": "39K", "quadrupole_coupling_size_MHz": 2.29, "highest_NQR_line_MHz": 1.19}, "In": {"Vzz_1e21_V_per_m2": 10.7, "asymmetry": 0.69, "Vzz_axis": "at 89° to its shortest bond (to Se)", "isotope": "115In", "quadrupole_coupling_size_MHz": 199, "highest_NQR_line_MHz": 31.9}, "Se1": {"Vzz_1e21_V_per_m2": -18.0, "asymmetry": 0.61}, "Se2": {"Vzz_1e21_V_per_m2": 23.2, "asymmetry": 0.15}}}, "structure": {"cell": {"a": 8.976, "b": 13.615, "c": 7.837, "beta": 99.82}, "sites": [["K", "4g", 0, 0.175, 0], ["K", "4h", 0, 0.2389, 0.5], ["K", "4i", 0.396, 0, 0.1429], ["In", "4i", 0.1815, 0, 0.6475], ["Se", "4i", 0.1053, 0, 0.3068], ["Se", "8j", 0.1933, 0.3449, 0.22]], "relaxed_in": "r²SCAN+rVV10", "starting_structure": "a calculated one from the Open Quantum Materials Database"}, "ground_state": {"method": "r²SCAN+rVV10", "program": "dft", "energy_above_hull_meV_per_atom": 6, "magnetic_order": "none"}, "notes_on_the_results": {"notes": ["By Löwdin's projections, In's p orbital along the axis of Vzz holds 0.55 electrons, and the two across it 0.59 each on average. These counts move charge from anions to cations, so they compare only between sites with like neighbours, and to about 0.03 electron. In our tests an imbalance of under 0.2 electron followed the gradient poorly.", "Where the asymmetry is near 1, Vzz's sign and axis say little.", "The remaining notes are on the crystal's structure and ground state.", "The crystal lies 6 meV per atom above another structure of this formula, one built by analogy with a form of Cs₃InO₃, in space group P2_1/c."]}, "run_times": {"this_property": ["r²SCAN+rVV10 single point with electric field gradients (14 atoms, 96 k-points): 22 s on 16 vCPUs (Intel Xeon).", "r²SCAN+rVV10 single point (14 atoms, 96 k-points): 36 s on 16 vCPUs (Intel Xeon).", "Together these used 15 vCPU-minutes."]}}